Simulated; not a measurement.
{"formula": "RhPd5Pt6", "space_group": "Immm", "property": "relaxed structure and formation energy", "method": {"name": "r²SCAN", "program": "dft", "known_error": "On alloys and other crystals with few anions or none in our tests, it missed measured formation enthalpies by 0.05 eV per atom and volumes by 1.5% on average. Its competing phases and elements may have used any of our builds. Put on one zero, their energies agreed within 0.13 meV per atom in nine of ten, but about one magnetic run in fifty ended in another state."}, "notes": ["A learned potential took the relaxation's first steps, and DFT finished it. No distortion of lower symmetry was looked for, except any that an order of spins or orbitals brings, so the crystal may be unstable against one.", "The values with spin–orbit coupling rest on a further run, with no atom moved and the spins started along c. All the others leave it out.", "The hull is built from a list of measured and predicted phases of these elements, in the same method. Most of those were relaxed by a learned potential and then loosely by DFT, which in a few left the potential's cell as it was.", "In our tests the cohesive energies of 22 transition metals missed by 0.4 eV per atom on average, and a compound carries its elements' errors in proportion.", "The states at the Fermi level are averaged over about 0.1 eV.", "A label such as Pd1 counts that element's sites, in the structure's order.", "The formation energy is relative to fcc Rh, fcc Pd (ferromagnetic in r²SCAN, unlike the real metal; the moments lower that metal by about 10 meV per Pd atom) and fcc Pt.", "Our list of phases has no other structure of this formula, so none was compared.", "The magnetic orders were compared without spin–orbit coupling, which is strong on Rh, and can change which is lowest.", "r²SCAN can give a metal moments that are too large, or that the real one lacks, and can choose the wrong order."], "caution": "Some of these results are doubtful; see the notes after them.", "structure": {"cell": {"a": 3.896, "b": 7.903, "c": 11.721}, "sites": [["Rh", "2a", 0, 0, 0], ["Pd", "2d", 0.5, 0, 0.5], ["Pd", "4i", 0, 0, 0.3338], ["Pd", "4j", 0.5, 0, 0.1658], ["Pt", "4h", 0, 0.253, 0.5], ["Pt", "8l", 0, 0.2486, 0.1659]], "relaxed_in": "r²SCAN", "before_relaxation": {"source": "a calculated one from the Alexandria database", "space_group": "Immm", "cell": {"a": 3.933, "b": 7.919, "c": 11.829}, "sites": [["Rh", "2a", 0, 0, 0], ["Pd", "2d", 0.5, 0, 0.5], ["Pd", "4i", 0, 0, 0.3334], ["Pd", "4j", 0.5, 0, 0.1675], ["Pt", "4h", 0, 0.2537, 0.5], ["Pt", "8l", 0, 0.2477, 0.1654]]}}, "values": {"formation_energy_eV_per_atom": -0.029, "energy_above_hull_meV_per_atom": 9, "cohesive_energy_eV_per_atom": 5.03, "band_gap_eV": 0.0, "states_at_fermi_level_per_eV_per_atom": 1.33, "unenhanced_sommerfeld_coefficient_mJ_per_K2_per_mol_of_atoms": 3.13, "density_g_per_cm3": 16.62, "volume_Å3_per_atom": 15.04, "magnetic_order": "ferromagnetic", "kind_of_order_is_decided_in_this_method": true, "net_moment_μB_per_formula_unit": 5.26, "formation_energy_with_spin_orbit_eV_per_atom": -0.035, "band_gap_with_spin_orbit_eV": 0.0, "states_at_fermi_level_with_spin_orbit_per_eV_per_atom": 1.5, "dimensions_of_bonding": 3, "is_polar": false, "nearest_neighbours_Å": {"Pd–Pd": 2.75, "Pt–Pt": 2.75, "Rh–Pd": 2.75}, "neighbours": {"Rh": "4 Pd at 2.75 Å and 8 Pt at 2.76 Å [cuboctahedron]", "Pd1": "4 Pd at 2.75 Å and 8 Pt (4 at 2.78 and 4 at 2.79 Å) [cuboctahedron]", "Pd2": "4 Pd (2 at 2.75 and 2 at 2.77 Å) and 8 Pt (6 at 2.78 and 2 at 2.79 Å) [cuboctahedron]", "Pd3": "2 Rh at 2.75 Å, 8 Pt (2 at 2.75, 4 at 2.77 and 2 at 2.80 Å) and 2 Pd at 2.77 Å [cuboctahedron]", "Pt1": "4 Pt at 2.75 Å, 6 Pd (2 at 2.75 and 4 at 2.79 Å) and 2 Rh at 2.76 Å [cuboctahedron]", "Pt2": "4 Pt (2 at 2.75 and 2 at 2.77 Å), 1 Rh at 2.76 Å and 7 Pd (2 at 2.77, 4 at 2.78 and 1 at 2.80 Å) [cuboctahedron]"}, "shortest_distances_of_other_pairs_Å": {"Rh–Rh": 3.9}, "lowest_mixture_of_other_formulas": [{"formula": "PdPt", "space_group": "R-3m", "share_of_atoms": 0.833, "formation_energy_eV_per_atom": -0.04, "structure_is_from": "the Materials Project"}, {"formula": "RhPt", "space_group": "I4_1/amd", "share_of_atoms": 0.167, "formation_energy_eV_per_atom": -0.029, "structure_is_from": "Alexandria"}], "energy_above_that_mixture_meV_per_atom": 9}, "notes_on_the_results": {"notes": ["Spin–orbit coupling's change in the states at the Fermi level is so large that it may come from a sharp peak in the density of states, and is then unreliable.", "Spin–orbit coupling takes its largest spin moment from 1.22 to 0.84 μB."]}, "run_times": {"relaxation_and_ground_state": ["The learned potential PET-MAD, first guess at the structure, which DFT may not use (12 atoms): 13 s on 4 vCPUs (AMD EPYC).", "r²SCAN single point, 2 runs (12 atoms): 21 s (48 k-points, spin-polarised) and 22 s (288 k-points, light settings) on 4 vCPUs (Intel Xeon).", "r²SCAN single point, 10 runs (spin-polarised): from 9 s (12 atoms, 288 k-points, light settings) to 3.3 min (48 atoms, 150 k-points) on 16 vCPUs, summing to 10 min.", "r²SCAN relaxation, 4 runs (spin-polarised): from 22 s (12 atoms, 288 k-points, 5 steps) to 2.2 min (48 atoms, 60 k-points, 4 steps) on 16 vCPUs (AMD EPYC), summing to 4.3 min.", "r²SCAN single point with band energies (12 atoms, 540 k-points, bands at 192 k-points, spin-polarised): 51 s on 16 vCPUs (AMD EPYC).", "r²SCAN single point with density of states (12 atoms, 128 k-points, 1,024-point k-mesh for the density of states, spin-polarised): 27 s on 16 vCPUs (AMD EPYC).", "r²SCAN+SOC single point with density of states (12 atoms, 128 k-points, 1,024-point k-mesh for the density of states): 73 s on 16 vCPUs (AMD EPYC).", "Together these used 4.6 vCPU-hours."]}}